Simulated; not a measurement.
{"formula": "AgAu3Zn8", "space_group": "Fmmm", "property": "Mössbauer parameters", "of": {"nucleus": "197Au"}, "method": {"name": "r²SCAN", "program": "dft", "known_error": "Those of linear gold(I) were 11 to 38% too small, and those of square-planar gold(III) up to 1.9 mm/s off, most of all where the measured one is near zero."}, "notes": ["Spin–orbit coupling is left out, which can move the gradients at and beside Au. In our tests it moved some heavy elements' by next to nothing, and Bi's in Bi₂Se₃ by over half.", "The line was fitted to shifts from −1.47 to +2.45 mm/s, so one outside that range may be further off."], "structure": {"cell": {"a": 6.279, "b": 8.806, "c": 14.405}, "sites": [["Ag", "4a", 0, 0, 0], ["Au", "4b", 0, 0, 0.5], ["Au", "8f", 0.25, 0.25, 0.25], ["Zn", "16m", 0, 0.2486, 0.4009], ["Zn", "16n", 0.2462, 0, 0.1516]], "relaxed_in": "r²SCAN", "starting_structure": "a calculated one from the Alexandria database"}, "values": {"sites": {"Au1": {"isomer_shift_mm_per_s": null, "quadrupole_splitting_mm_per_s": 2.3, "Vzz_1e21_V_per_m2": 21.4, "asymmetry": 0.28, "Vzz_axis": "along a"}, "Au2": {"isomer_shift_mm_per_s": null, "quadrupole_splitting_mm_per_s": 2.13, "Vzz_1e21_V_per_m2": 19.6, "asymmetry": 0.39, "Vzz_axis": "along a"}}}, "ground_state": {"method": "r²SCAN", "program": "dft", "energy_above_hull_meV_per_atom": 52, "magnetic_order": "none"}, "notes_on_the_results": {"notes": ["The parameters are for atoms at rest. Velocities are for the γ ray of 77.3 keV. The splitting has the sign of eQVzz, for the ground level's tabulated quadrupole moment Q of +547 mb (Stone, IAEA, INDC(NDS)-0833, 2021). A site's number counts its element's sites in the structure's order.", "At Au1 the isomer shift comes out as +3.85 mm/s.", "At Au2 the isomer shift comes out as +3.79 mm/s.", "By Löwdin's projections in the DFT code, Au1's d orbitals hold 9.79 electrons, and dxy + dx²−y² − (dxz + dyz)/2 − dz² is −0.05, with z along the axis of Vzz; Au2's d orbitals hold 9.79 electrons, and dxy + dx²−y² − (dxz + dyz)/2 − dz² is −0.04, with z along the axis of Vzz. These counts move charge from anions to cations, so they compare only between sites with like neighbours, and to about 0.03 electron. A positive imbalance makes Vzz more positive, but uneven p orbitals, which aren't counted, often outweigh it.", "The isomer shift is against a source in Pt, from the density at the nucleus by a straight line that is fitted to the measured shifts of 12 sites. It misses those by nearly a fifth of their range, so the shift isn't given as a value.", "The remaining notes are on the crystal's structure and ground state.", "The crystal's relaxation began in space group Fmm2 with 12 atoms in the primitive cell, and ended within 0.03 Å of the higher symmetry of space group Fmmm."]}, "run_times": {"this_property": ["r²SCAN single point with electric field gradients (12 atoms, 1,152 k-points): 82 s on 4 vCPUs (Intel Xeon).", "r²SCAN single point with electric field gradients on a coarser k-mesh as a check (12 atoms, 504 k-points): 53 s on 4 vCPUs (Intel Xeon).", "r²SCAN single point (12 atoms, 504 k-points): 33 s on 16 vCPUs (Intel Xeon).", "Together these used 18 vCPU-minutes."]}}